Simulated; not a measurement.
{"step": "SiClF* → SiCl* + F*", "face": "NbSi₂(10-12)", "about": "Part of a network of reactions for the thermal atomic layer deposition of NbSi2 on itself. The slab was cut from the crystal at rev-vdW-DF2's lattice (a = 4.810, c = 6.607 Å), and is 7.6 Å thick, with its lowest 52% of atoms held and Si outermost. In rev-vdW-DF2 it had the lowest surface energy, by only 1 to 3%, of 24 endings of 6 low-index faces that aren't polar, each in its smallest cell, at chemical potentials midway between those of the film's equilibria with its two neighbouring solids. In rev-vdW-DF2's tests of this slab with Cl, CO and an adatom, a finer k-mesh than the energies' moved an energy of adsorption by up to 0.006 eV (0.5%), a wider cell (where the site was the same) by 0.01 eV (1.0%), and more held layers by 0.03 eV (2.5%), where the percentages are of those energies' mean size.", "method": "Plane-wave PAW DFT in our DFT code. rev-vdW-DF2 made the structures and vibrations, from starts that learned potentials proposed, and r²SCAN+rVV10, optB88-vdW and RPBE are single points on those structures. optB88-vdW is close kin to rev-vdW-DF2, so their agreement shows little, and RPBE has no dispersion, so it binds large fragments too weakly. A star marks what is adsorbed. Each fragment is alone in its cell on a clean face, where a film that grows is crowded and rough. Energies are electronic, with no zero-point energy unless they say so. The slab is Nb27Si60, with its lowest 45 atoms held, in a cell of 1.53 nm² by 25 Å, with a dipole correction. Its k-mesh is 2×2 shifted for structures and 3×3 shifted for energies, which are extrapolated from a Gaussian smearing of 0.2 eV. Each energy had a search for lower electronic states. rev-vdW-DF2's also tested for a magnet, and the other methods have spin only where it found one. Wavenumbers are with the slab held still, so by the reduced mass the stretch of a bond to one of its atoms is too low, by up to about half where that atom is much the lighter. Reactants and products are each at their lowest found, and apart, from runs that aren't among those timed here. Atoms count as bonded within 1.22 times the sum of their covalent radii plus 0.1 Å, and hollows of different stacking aren't told apart.", "search": "The learned potential PET-MAD began 18 scans and 40 guesses with the bonds half made, and refined the lowest, which it also tried at 24 other places. Another learned potential climbed from 32 copies of the lowest tops. DFT tried 3 of the lowest paths, and a lower one may exist. Moves between sites and conformers are taken to be faster than the step. One calculator jumped between all these structures, which is the likely cause of any warning on its trajectory's energy.", "known_errors": ["Against 15 barriers of small molecules on Ru, Rh, Ir and NiAl, derived from measurements (three are those of functionals that match molecular beams, one of them RPBE), the mean absolute error was 0.41 eV (46% of the mean size) in rev-vdW-DF2, 0.50 (55%) in r²SCAN+rVV10, 0.35 (39%) in optB88-vdW and 0.16 (18%) in RPBE. On average rev-vdW-DF2 put the 7 from the gas 0.56 eV (77%) too low, the 5 splittings on the surface 0.29 eV (31%) too low and the 3 recombinations 0.28 eV (22%) too high. In rev-vdW-DF2, 29 differences between them of over 0.2 eV (0.87 on average) were 58% off, and 86% had the right sign. So rev-vdW-DF2 missed our pass mark (0.2 eV and 25%, with differences under 50% off and 85% right in sign). RPBE met it. Trends between faces are barely tested. No measured case had a halogen, a precursor or a large ligand, or was on Mo or a silicide.", "A random 162 steps were searched again on PET-MAD alone, about three times as hard and from another seed. In rev-vdW-DF2 its top was over 0.1 eV lower (about 14% of a typical barrier) in 24, and that much higher in 11. Only 10 of the lower ones were converged saddles that lead to the products, and those were at most 0.5 eV lower.", "As a test of the program alone, VASP made r²SCAN+rVV10 single points on the same structures for 1099 steps of smaller fragments without spin. Its barriers differed from our DFT code's by a mean 0.004 eV (0.6% of their mean size), and by at most 0.03."], "outcome": "The top is a saddle that was converged on DFT's forces, with a negative curvature along its mode. DFT relaxations from its two sides gave the structures before and after it. Those could stop at 0.05 eV/Å, so either may be a shelf and no true minimum.", "top_above_the_reactants_eV": {"rev-vdW-DF2": 0.42, "r²SCAN+rVV10": 0.51, "optB88-vdW": 0.44, "RPBE": 0.61, "range": "0.19 eV, 38% of their mean size (0.09 eV without RPBE)"}, "reaction_energy_eV": {"rev-vdW-DF2": -0.39, "r²SCAN+rVV10": -0.47, "optB88-vdW": -0.3, "RPBE": -0.24, "range": "0.23 eV, 66% of their mean size (0.17 eV without RPBE)", "signs": "agree"}, "rates": {"about": "By transition-state theory, at kT/h over the highest in free energy of the top and the two sides, with no tunnelling, diffusion or count of equivalent paths. Where two fragments meet, a constant is per site, and is to be multiplied by both coverages. The adsorbate's atoms vibrate harmonically on a rigid slab, with imaginary modes and those under 50 cm⁻¹ raised to that, which understates the entropy of what is loosely bound.", "°C": [200, 300, 400], "forward": {"rev-vdW-DF2_zero_point_change_to_the_top_eV": -0.03, "rev-vdW-DF2_prefactor_over_the_top_at_300_°C_per_s": "1.3e+12", "log10_rate_constant_per_s": {"rev-vdW-DF2": [7.8, 8.6, 9.1], "r²SCAN+rVV10": [7.0, 7.9, 8.5], "optB88-vdW": [7.7, 8.5, 9.0], "RPBE": [5.8, 6.9, 7.7], "range": [2.0, 1.7, 1.4], "range_without_RPBE": [0.8, 0.7, 0.6]}}, "backward": {"rev-vdW-DF2_zero_point_change_to_the_top_eV": -0.02, "rev-vdW-DF2_prefactor_over_the_top_at_300_°C_per_s": "5.4e+12", "log10_rate_constant_per_s": {"rev-vdW-DF2": [4.3, 5.8, 6.8], "r²SCAN+rVV10": [2.5, 4.3, 5.6], "optB88-vdW": [5.0, 6.4, 7.4], "RPBE": [3.8, 5.4, 6.5], "range": [2.5, 2.1, 1.8], "range_without_RPBE": [2.5, 2.1, 1.8]}}}, "in_rev-vdW-DF2": {"apart": {"SiClF*": "Si to 1 Nb and 1 Si", "F*": "F to 1 Nb and 1 Si", "SiCl*": "Si to 2 Nb and 2 Si"}, "along_the_path": {"before": {"eV_against_the_top_on_the_structures_mesh": -0.26, "parting_F1–Si2_Å": 1.71, "bonded": "F to 1 Nb; Si to 2 Nb and 2 Si"}, "top": {"eV_against_the_top_on_the_structures_mesh": 0.0, "parting_F1–Si2_Å": 2.24, "bonded": "F to 1 Nb; Si to 2 Nb and 2 Si"}, "after": {"eV_against_the_top_on_the_structures_mesh": -0.28, "parting_F1–Si2_Å": 3.29, "bonded": "F to 2 Nb; Si to 2 Nb and 2 Si"}}, "at_the_top": {"bonds_to_the_slab_Å": {"F1–Nb(s)": [2.08], "Si2–Si(s)": [2.53, 2.55], "Si2–Nb(s)": [2.59, 2.63]}, "own_bonds_Å": {"F1–Si2": 2.24, "Si2–Cl3": 2.07}, "bader_charge_e": -0.74, "bader_charges_e": {"F1": -0.75, "Si2": 0.73, "Cl3": -0.72}, "work_function_eV": {"clean": 4.98, "with_it": 5.1}, "d_band_centre_of_the_bonded_atoms_when_clean_eV": 0.6, "largest_move_of_a_slab_atom_Å": 1.0, "wavenumbers_cm-1": "162i 68 85 132 180 186 245 404 539", "structure_Å": "F1 0.00 0.00 0.81; Si2 -0.76 2.08 0.46; Cl3 -1.04 2.32 2.50; Nb(s) 0.70 0.53 -1.09; Nb(s) -2.39 1.68 -1.51; Si(s) -1.46 4.24 -0.67; Si(s) 1.46 3.01 -0.37"}}, "notes_on_the_results": {"doubts": ["The top moves an atom of the slab by 1.0 Å, so it doesn't simply lie on the face as that was cut."]}, "run_times": ["a search for a fragment's poses with the learned potential PET-MAD (90 atoms): 386 s on 16 vCPUs (AMD EPYC).", "a search for a step's saddles with the learned potential PET-MAD (90 atoms): 684 s on 16 vCPUs (AMD EPYC).", "rev-vdW-DF2 search for a saddle and its ends in our DFT code, with the learned potential PET-MAD choosing the steps, 2 runs (90 atoms): 912 to 1,120 s each on 16 vCPUs (AMD EPYC).", "rev-vdW-DF2 relaxation of a slab in our DFT code (87 atoms): 33 s on 16 vCPUs (AMD EPYC).", "rev-vdW-DF2 single point on a slab in our DFT code, with a search for lower electronic states, 3 runs (87 to 90 atoms): 16 to 265 s each on 16 vCPUs (AMD EPYC).", "r²SCAN+rVV10 single point on a slab in our DFT code, with a search for lower electronic states, 2 runs (87 to 90 atoms): 89 to 263 s each on 16 vCPUs (AMD EPYC).", "optB88-vdW single point on a slab in our DFT code, with a search for lower electronic states, 2 runs (87 to 90 atoms): 48 to 63 s each on 16 vCPUs (AMD EPYC).", "RPBE single point on a slab in our DFT code, with a search for lower electronic states, 2 runs (87 to 90 atoms): 24 to 48 s each on 16 vCPUs (AMD EPYC).", "searches for saddles and their ends with a learned potential, and not DFT (90 atoms): 8 s on one shared H100.", "rev-vdW-DF2 force constants of an adsorbate by finite differences in our DFT code (90 atoms): 396 s on 16 vCPUs (AMD EPYC)."]}